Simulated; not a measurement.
{"case": "N in place of Si at the interface of CoSi₂(001) on Si(001), with half a plane of Co", "method": "The results below are calculated by density functional theory, and not measured. Each follows the name of its functional. The learned potential PET-MAD relaxed 230 starting structures. From its lowest, undistorted sites and displacements of the best, r²SCAN in our DFT code (PAW, 500 eV, Gaussian smearing of 0.1 eV) relaxed 35 to 0.02 eV/Å on a shifted 3×3 k-mesh, and gave the listed sites' values on 6×6. The slab has a dipole correction. Its two ends are held, at the distance that PET-MAD's relaxation or else the clean cell gave, unless r²SCAN's stress across it was over 0.3 GPa and so reset that. HSE06, also in our DFT code, ran on the whole cell at r²SCAN's structures. Its value is its difference from r²SCAN on 4×4, added to r²SCAN's. Taking that on 3×3 instead moves the energies and shifts that are given by up to 0.04 eV. For 5 of HSE06's sites our DFT code warned that a state with a gap or unpaired electrons might lie lower, which wasn't pursued. Band edges are the bulk crystal's in the same functional, placed in the cell by the potential at its atoms. For the lower density, only each region's lowest site, and any undistorted rival of a distorted one, were relaxed again by r²SCAN in a wider cell, with spin where they had it and values on 3×3. The meshes leave a change of under about 0.03 eV between the densities unresolved. A site has spin only where a moment is given. Nothing has spin–orbit coupling.", "check_against_measurements": "This method failed its check against measurements: r²SCAN missed 14 segregation and partition energies at silicides and germanides by 0.46 eV (root mean square), against 0.28 eV for guessing zero, though nearly all of those rest on one study each and about half weren't at equilibrium. Its shifts at the lowest site missed 22 measured changes in the effective barrier, mostly at unknown densities of dopant, by 0.26 eV, against 0.29 eV for guessing no change, and had the right sign for only 11 of the 15 that were 0.1 eV or more. No measurement tested the segregation energy from the semiconductor's interior, which site is lowest, the barriers themselves, or any value in HSE06 or at the lower density.", "numerical_checks": "In 24 cases at contacts, r²SCAN single points in VASP came within 0.08 eV of our DFT code's for one segregation energy each and any shift, and a finer k-mesh moved those by up to 0.04 eV. A longer search found no lower site for that energy but for a form of Se in Si that only a dense sheet can take. A slab thinner by a fifth moved four dopants' energies at one contact by up to 0.07 eV from the semiconductor's interior and 0.13 eV from the metal's.", "limits": "This is one ordered interface at 0 K, with one dopant atom in each cell. It has no steps, dislocations, vacancies, clusters or second phases, which can dominate a real sample, and nothing tests whether so much of the dopant would dissolve.", "interface": "Calculated figures here are r²SCAN's, unless another method is named. CoSi₂ (fluorite type, space group Fm-3m, with a = 5.32 Å before straining) is laid with its (001) face on Si(001), and its [1 0 0] direction along the semiconductor's [1 0 0]. The semiconductor has r²SCAN's own lattice, and the contact is strained to fit it, by +2.4% both along that direction and across it. That leaves it under a mean tension of 3.8 GPa, which a relaxed film lacks. That stress lowers a dopant's energy inside the contact by about 0.12 eV for each 5 Å³ that it adds, and does the opposite for one that shrinks the crystal. The Si ends in a plane of 4 Si, with 2 bonds between those atoms. The next plane has 2 Co, and the one over it 8 Si. The bonds from the semiconductor to the contact, up to 1.2 times the sum of the covalent radii, are 6 Si–Co of 2.31 to 2.32 Å and 4 Si–Si of 2.37 to 2.48 Å. The slab has 30 Å of the semiconductor under 14 Å of the contact. The contact's far face is held on the strained crystal's sites, and is bare. Hydrogen closes every bond of the semiconductor's far face. The learned potential PET-MAD searched over where each crystal ends and how the two lie, with single atoms of Co and Si added or removed, and r²SCAN relaxed 10 of its lowest structures. The lowest of those was taken. Short anneals with that potential then found no lower arrangement of the same atoms. The search may have missed a lower structure, and kept only abrupt ones, so any mixing or further reaction of the two crystals is left out. The structure wasn't compared with a measured one.", "definitions": "The segregation energy is that of the cell with N on the lowest site found at the interface, less that with it on the lowest found in one side's interior, both in place of Si. It is negative where the dopant prefers the interface, which reaches from about 3.8 Å under the boundary to 3.8 Å over it. The boundary is the height at which Si, below, meets CoSi₂. The energies in sites count from that lowest site at the interface. Every cell is neutral and has one dopant, so in an interior too the dopants form a sheet. Its carriers can pass to the other side, 1 to 2 nm away, so that reference isn't a bulk crystal's at a set Fermi level. The shift is the doped cell's barrier for electrons less the clean cell's, from the electrostatic potential at the deep atoms of each side, so that it includes any band bending in the first 1 to 2 nm. The barrier for holes changes by as much the other way. A barrier lies between the Fermi level and a band edge of bulk Si, and is negative where the Fermi level is in that band. N was also tried in place of Co or as an interstitial, with DFT only where the potential put that near the lowest. Sites that replace different atoms are compared at the chemical potentials that the crystals Si and CoSi₂ set.", "warnings": ["In r²SCAN the fit leaves CoSi₂ under a mean tension of 3.8 GPa, which can move a misfitting dopant's energy there by tenths of an eV from a relaxed film's.", "Some of these results are doubtful; see the notes after them."], "dopant_density_in_1e14_per_cm2": 1.69, "segregation_energy_eV": {"from the interior of Si": {"r2SCAN": -0.95, "HSE06": -1.09}, "from the interior of CoSi₂": {"r2SCAN": -2.99, "HSE06": -3.12}}, "electron_barrier_shift_eV": {"r2SCAN": -0.16, "HSE06": -0.2}, "lowest_site_at_the_interface": {"relaxed_in": "r2SCAN", "place": "the second atomic layer of Si", "sort": "in place of Si", "height_over_the_boundary_A": -2.1, "neighbours": "3 Si at 1.82 to 1.84 Å", "replaces_atom": 87, "moved_off_that_site_A": 0.5, "largest_move_of_another_atom_A": 0.9}, "partition_energy_eV": {"inside CoSi₂ less inside Si": {"r2SCAN": 2.04, "HSE06": 2.03}}, "barriers_eV": {"r2SCAN": {"clean": {"for electrons": 0.59, "for holes": 0.19}, "doped": {"for electrons": 0.43, "for holes": 0.35}}, "HSE06": {"clean": {"for electrons": 0.81, "for holes": 0.35}, "doped": {"for electrons": 0.61, "for holes": 0.55}}}, "at_a_lower_density_in_r2SCAN": {"dopant_density_in_1e14_per_cm2": 0.84, "segregation_energy_eV": {"from the interior of Si": -0.92, "from the interior of CoSi₂": -2.66}, "electron_barrier_shift_eV": -0.09, "neighbours_at_the_interface": "3 Si at 1.83 to 1.84 Å"}, "over_all_sorts_of_site_in_r2SCAN": {"lowest_sort": {"at the interface": "as an interstitial", "inside Si": "as an interstitial", "inside CoSi₂": "in place of Co"}, "segregation_energy_eV": {"from the interior of Si": -1.85, "from the interior of CoSi₂": -1.4}, "electron_barrier_shift_eV": -0.01}, "sites": [{"relaxed_in": "r2SCAN", "place": "the interior of Si", "sort": "as an interstitial", "height_over_the_boundary_A": -17.3, "neighbours": "2 Si at 1.63 Å", "counts_as_the_interface": false, "energy_eV": {"r2SCAN": 0.93}, "raises_the_upper_ends_levels_against_the_lowers_by_eV": {"r2SCAN": -0.2}}, {"relaxed_in": "r2SCAN", "place": "the interior of Si", "sort": "as an interstitial", "height_over_the_boundary_A": -16.8, "neighbours": "3 Si at 1.71 to 1.76 Å", "largest_move_of_another_atom_A": 0.7, "counts_as_the_interface": false, "energy_eV": {"r2SCAN": 0.81}, "raises_the_upper_ends_levels_against_the_lowers_by_eV": {"r2SCAN": 0.43}}, {"relaxed_in": "r2SCAN", "place": "the interior of Si", "sort": "in place of Si", "height_over_the_boundary_A": -14.1, "neighbours": "4 Si at 2.02 to 2.03 Å", "replaces_atom": 45, "counts_as_the_interface": false, "energy_eV": {"r2SCAN": 0.95, "HSE06": 1.09}, "raises_the_upper_ends_levels_against_the_lowers_by_eV": {"r2SCAN": 0.28}}, {"relaxed_in": "r2SCAN", "place": "the interior of Si", "sort": "in place of Si", "height_over_the_boundary_A": -13.7, "neighbours": "3 Si at 1.82 to 1.86 Å", "replaces_atom": 45, "moved_off_that_site_A": 0.5, "moment_muB": {"r2SCAN": 1.0}, "counts_as_the_interface": false, "energy_eV": {"r2SCAN": 0.96}}, {"relaxed_in": "r2SCAN", "place": "the seventh atomic layer of Si", "sort": "in place of Si", "height_over_the_boundary_A": -8.6, "neighbours": "4 Si at 2.02 Å", "replaces_atom": 49, "counts_as_the_interface": false, "energy_eV": {"r2SCAN": 0.85}, "raises_the_upper_ends_levels_against_the_lowers_by_eV": {"r2SCAN": 0.29}}, {"relaxed_in": "r2SCAN", "place": "the third atomic layer of Si", "sort": "in place of Si", "height_over_the_boundary_A": -3.6, "neighbours": "3 Si at 1.81 to 1.85 Å", "replaces_atom": 80, "moved_off_that_site_A": 0.5, "counts_as_the_interface": true, "energy_eV": {"r2SCAN": 0.11, "HSE06": 0.2}, "electron_barrier_shift_eV": {"r2SCAN": -0.07, "HSE06": -0.1}}, {"relaxed_in": "r2SCAN", "place": "the second atomic layer of Si", "sort": "in place of Si", "height_over_the_boundary_A": -2.1, "neighbours": "3 Si at 1.82 to 1.84 Å", "replaces_atom": 87, "moved_off_that_site_A": 0.5, "largest_move_of_another_atom_A": 0.9, "counts_as_the_interface": true, "energy_eV": {"r2SCAN": 0.0, "HSE06": 0.0}, "electron_barrier_shift_eV": {"r2SCAN": -0.16, "HSE06": -0.2}}, {"relaxed_in": "r2SCAN", "place": "the second atomic layer of Si", "sort": "in place of Si", "height_over_the_boundary_A": -1.8, "neighbours": "4 Si at 1.96 to 2.05 Å", "replaces_atom": 87, "counts_as_the_interface": true, "energy_eV": {"r2SCAN": 0.49}, "electron_barrier_shift_eV": {"r2SCAN": -0.27}}, {"relaxed_in": "r2SCAN", "place": "the first atomic layer of Si", "sort": "in place of Si", "height_over_the_boundary_A": -1.0, "neighbours": "3 Si at 1.85 to 1.86 Å", "replaces_atom": 82, "moved_off_that_site_A": 0.6, "counts_as_the_interface": true, "energy_eV": {"r2SCAN": 0.3}, "electron_barrier_shift_eV": {"r2SCAN": -0.02}}, {"relaxed_in": "r2SCAN", "place": "the interface", "sort": "as an interstitial", "height_over_the_boundary_A": 0.9, "neighbours": "3 Si at 1.74 to 1.84 Å", "counts_as_the_interface": true, "energy_eV": {"r2SCAN": -1.04, "HSE06": -1.05}, "electron_barrier_shift_eV": {"r2SCAN": -0.01, "HSE06": -0.02}}, {"relaxed_in": "r2SCAN", "place": "the interior of CoSi₂", "sort": "in place of Co", "height_over_the_boundary_A": 8.3, "neighbours": "4 Si at 1.89 to 1.92 Å", "replaces_atom": 132, "moved_off_that_site_A": 1.0, "counts_as_the_interface": false, "energy_eV": {"r2SCAN": 0.37}}, {"relaxed_in": "r2SCAN", "place": "the interior of CoSi₂", "sort": "in place of Si", "height_over_the_boundary_A": 10.2, "neighbours": "4 Co at 1.80 to 1.96 Å and 1 Si at 2.02 Å", "replaces_atom": 147, "moved_off_that_site_A": 0.6, "largest_move_of_another_atom_A": 1.0, "counts_as_the_interface": false, "energy_eV": {"r2SCAN": 2.99, "HSE06": 3.12}}, {"relaxed_in": "r2SCAN", "place": "the interior of CoSi₂", "sort": "in place of Si", "height_over_the_boundary_A": 10.3, "neighbours": "3 Co at 1.84 to 1.92 Å and 1 Si at 1.94 Å", "replaces_atom": 147, "moved_off_that_site_A": 0.8, "largest_move_of_another_atom_A": 0.6, "counts_as_the_interface": false, "energy_eV": {"r2SCAN": 3.03}}], "change_in_an_electrons_potential_energy": {"about": "In r²SCAN, with the dopant on that lowest site: the median over the other atoms in slices of 4 Å, against the deep atoms of Si.", "height_over_the_boundary_A": [-30, -26, -22, -18, -14, -10, -6, -2, 2, 6, 10, 13], "eV": [0.0, 0.0, 0.0, 0.0, 0.0, 0.0, 0.03, 0.0, 0.12, 0.17, 0.17, 0.16]}, "structures": {"about": "Cartesian positions in Å, both relaxed in r²SCAN. The doped one has the lowest site at the interface, and began from PET-MAD's relaxed structure. Atoms count from 1.", "cell": [[7.6993, 0.0, 0.0], [0.0, 7.6993, 0.0], [0.0, 0.0, 59.4562]], "boundary_z": 38.17, "held_atoms": [1, 2, 9, 10, 17, 18, 25, 26, 33, 34, 35, 36, 37, 38, 39, 40, 144, 145, 146, 152, 153, 154, 160, 161, 162, 168, 169, 170], "clean": ["Si 3.557 3.856 7.873", "Si 3.905 5.781 9.158", "Si 5.825 1.931 10.518", "Si 5.788 3.856 11.878", "Si 0.014 0.006 13.238", "Si 0.016 1.931 14.600", "Si 1.941 5.781 15.961", "Si 1.941 0.007 17.323", "Si 3.557 0.006 7.874", "Si 3.905 1.931 9.159", "Si 5.825 5.781 10.518", "Si 5.788 0.006 11.878", "Si 0.014 3.856 13.239", "Si 0.016 5.781 14.600", "Si 1.941 1.931 15.961", "Si 1.941 3.856 17.321", "Si 7.406 3.856 7.874", "Si 0.055 5.781 9.159", "Si 1.976 1.931 10.518", "Si 1.939 3.856 11.878", "Si 3.863 0.007 13.238", "Si 3.866 1.931 14.600", "Si 5.791 5.781 15.961", "Si 5.790 0.007 17.323", "Si 7.406 0.007 7.874", "Si 0.055 1.931 9.159", "Si 1.976 5.781 10.518", "Si 1.939 0.006 11.878", "Si 3.863 3.856 13.239", "Si 3.866 5.781 14.600", "Si 5.791 1.931 15.961", "Si 5.790 3.856 17.321", "H 2.083 3.855 7.671", "H 4.123 3.855 6.500", "H 2.083 0.006 7.673", "H 4.122 0.007 6.500", "H 0.273 3.855 6.500", "H 5.933 3.857 7.672", "H 5.933 0.007 7.671", "H 0.273 0.007 6.500", "Si 3.866 3.856 18.682", "Si 3.866 5.780 20.045", "Si 5.790 1.933 21.406", "Si 5.790 3.856 22.771", "Si 0.016 0.007 24.124", "Si 0.016 1.927 25.491", "Si 1.940 5.788 26.851", "Si 1.940 0.006 28.226", "Si 3.865 3.859 29.555", "Si 3.866 0.007 18.684", "Si 3.866 1.933 20.045", "Si 5.790 5.780 21.406", "Si 5.790 0.007 22.764", "Si 0.016 3.856 24.133", "Si 0.016 5.786 25.489", "Si 1.940 1.925 26.853", "Si 1.940 3.858 28.199", "Si 3.865 0.006 29.593", "Si 0.016 3.856 18.682", "Si 0.016 5.780 20.045", "Si 1.941 1.933 21.406", "Si 1.941 3.856 22.771", "Si 3.865 0.007 24.124", "Si 3.865 1.927 25.491", "Si 5.790 5.788 26.851", "Si 5.790 0.006 28.226", "Si 0.016 3.859 29.555", "Si 0.016 0.007 18.684", "Si 0.016 1.933 20.045", "Si 1.941 5.780 21.406", "Si 1.941 0.007 22.764", "Si 3.865 3.856 24.133", "Si 3.865 5.786 25.490", "Si 5.790 1.925 26.853", "Si 5.790 3.858 28.199", "Si 0.016 0.006 29.593", "Si 3.865 5.761 30.938", "Si 5.790 1.959 32.291", "Si 5.790 3.851 33.711", "Si 0.015 0.000 34.945", "Si 0.015 1.873 36.401", "Si 1.940 6.361 37.618", "Si 3.865 1.953 30.931", "Si 5.790 5.756 32.300", "Si 5.790 0.013 33.601", "Si 0.015 3.849 35.095", "Si 0.015 5.826 36.381", "Si 1.940 1.075 37.645", "Si 0.016 5.761 30.938", "Si 1.940 1.958 32.291", "Si 1.940 3.851 33.711", "Si 3.865 0.000 34.945", "Si 3.865 1.873 36.401", "Si 5.790 6.361 37.619", "Si 0.016 1.953 30.932", "Si 1.940 5.756 32.300", "Si 1.940 0.013 33.601", "Si 3.865 3.849 35.095", "Si 3.865 5.827 36.380", "Si 5.790 1.075 37.645", "Si 5.792 5.860 39.940", "Si 3.865 7.671 40.126", "Co 1.940 3.902 41.132", "Si 3.865 3.863 42.520", "Si 1.940 5.732 42.592", "Co 0.015 1.969 43.853", "Co 3.865 1.752 38.726", "Si 5.790 1.854 39.991", "Si 3.865 3.625 39.972", "Co 1.940 7.674 41.364", "Si 3.865 0.022 42.622", "Si 1.940 1.966 42.557", "Co 0.015 5.757 43.863", "Si 1.939 5.860 39.940", "Si 0.015 7.670 40.125", "Co 5.790 3.902 41.132", "Si 0.015 3.862 42.520", "Si 5.789 5.732 42.592", "Co 3.865 1.969 43.853", "Co 0.015 1.753 38.726", "Si 1.940 1.854 39.990", "Si 0.015 3.625 39.971", "Co 5.790 7.674 41.364", "Si 0.015 0.023 42.622", "Si 5.790 1.966 42.557", "Co 3.865 5.757 43.863", "Si 1.940 1.945 45.166", "Si 0.015 3.859 45.186", "Co 5.790 0.016 46.464", "Si 1.940 5.786 45.166", "Si 0.015 0.015 45.166", "Co 5.790 3.866 46.477", "Si 5.790 1.945 45.166", "Si 3.865 3.859 45.186", "Co 1.940 0.016 46.464", "Si 5.790 5.786 45.166", "Si 3.865 0.015 45.166", "Co 1.940 3.866 46.477", "Si 0.015 0.023 47.770", "Si 5.790 1.938 47.780", "Co 3.865 5.795 49.073", "Si 5.789 5.793 50.374", "Si 3.865 0.018 50.376", "Co 1.940 3.868 51.663", "Si 3.865 3.868 52.956", "Si 1.940 5.793 52.956", "Si 0.015 3.866 47.774", "Si 5.790 5.790 47.776", "Co 3.865 1.942 49.078", "Si 5.789 1.942 50.372", "Si 3.865 3.868 50.377", "Co 1.940 0.018 51.663", "Si 3.865 0.019 52.956", "Si 1.940 1.943 52.956", "Si 3.865 0.023 47.770", "Si 1.940 1.938 47.780", "Co 0.015 5.795 49.073", "Si 1.940 5.793 50.374", "Si 0.015 0.018 50.376", "Co 5.789 3.868 51.663", "Si 0.015 3.868 52.956", "Si 5.790 5.793 52.956", "Si 3.865 3.866 47.774", "Si 1.940 5.790 47.775", "Co 0.015 1.942 49.078", "Si 1.940 1.942 50.372", "Si 0.015 3.868 50.377", "Co 5.789 0.018 51.663", "Si 0.015 0.019 52.956", "Si 5.790 1.943 52.956"], "doped": ["Si 3.557 3.856 8.012", "Si 3.905 5.781 9.297", "Si 5.822 1.941 10.659", "Si 5.776 3.869 12.020", "Si -0.001 0.027 13.382", "Si -0.006 1.954 14.744", "Si 1.916 5.813 16.108", "Si 1.909 0.041 17.471", "Si 3.557 0.006 8.012", "Si 3.905 1.931 9.297", "Si 5.823 5.791 10.658", "Si 5.776 0.019 12.020", "Si -0.001 3.877 13.382", "Si -0.006 5.804 14.746", "Si 1.916 1.962 16.107", "Si 1.909 3.889 17.469", "Si 7.406 3.856 8.012", "Si 0.055 5.781 9.297", "Si 1.973 1.941 10.659", "Si 1.926 3.869 12.020", "Si 3.849 0.027 13.382", "Si 3.844 1.954 14.744", "Si 5.765 5.812 16.109", "Si 5.758 0.041 17.472", "Si 7.406 0.007 8.012", "Si 0.055 1.931 9.298", "Si 1.973 5.791 10.658", "Si 1.926 0.019 12.020", "Si 3.849 3.877 13.382", "Si 3.844 5.804 14.745", "Si 5.766 1.962 16.107", "Si 5.758 3.889 17.470", "H 2.083 3.855 7.810", "H 4.123 3.855 6.639", "H 2.083 0.006 7.811", "H 4.122 0.007 6.639", "H 0.273 3.855 6.639", "H 5.933 3.857 7.811", "H 5.933 0.007 7.810", "H 0.273 0.007 6.639", "Si 3.830 3.897 18.833", "Si 3.822 5.825 20.195", "Si 5.747 1.986 21.561", "Si 5.739 3.915 22.924", "Si -0.042 0.065 24.284", "Si -0.048 1.994 25.639", "Si 1.883 5.865 27.017", "Si 1.872 0.100 28.381", "Si 3.781 3.913 29.734", "Si 3.830 0.050 18.835", "Si 3.822 1.977 20.200", "Si 5.746 5.833 21.555", "Si 5.740 0.059 22.917", "Si -0.042 3.927 24.293", "Si -0.052 5.853 25.667", "Si 1.877 2.001 26.992", "Si 1.878 3.923 28.349", "Si 3.779 0.130 29.771", "Si -0.019 3.897 18.831", "Si -0.026 5.825 20.193", "Si 1.893 1.986 21.564", "Si 1.886 3.916 22.927", "Si 3.812 0.067 24.276", "Si 3.805 1.993 25.635", "Si 5.713 5.862 27.033", "Si 5.708 0.102 28.395", "Si -0.049 3.932 29.695", "Si -0.019 0.049 18.834", "Si -0.026 1.977 20.197", "Si 1.895 5.832 21.557", "Si 1.886 0.058 22.921", "Si 3.811 3.923 24.286", "Si 3.805 5.853 25.649", "Si 5.724 2.000 26.999", "Si 5.709 3.916 28.367", "Si -0.056 0.100 29.742", "Si 3.785 5.857 31.047", "Si 5.748 2.071 32.482", "Si 5.708 4.011 33.850", "Si -0.100 -0.137 35.175", "Si -0.040 2.080 36.446", "Si 2.737 6.771 38.142", "Si 3.752 2.047 31.193", "Si 5.708 5.857 32.388", "Si 5.756 0.081 33.717", "Si -0.141 4.354 35.306", "N -0.315 6.000 36.114", "Si 1.884 1.249 37.627", "Si -0.056 5.843 31.056", "Si 1.778 2.054 32.565", "Si 1.785 4.040 33.913", "Si 3.818 0.049 35.011", "Si 3.877 1.931 36.423", "Si 6.111 6.345 37.367", "Si -0.060 2.043 31.092", "Si 1.871 5.848 32.404", "Si 1.818 0.024 33.797", "Si 3.766 3.939 35.198", "Si 4.027 5.896 36.440", "Si 5.852 1.064 37.618", "Si 6.160 5.793 39.783", "Si 3.885 7.627 40.143", "Co 1.998 3.886 41.160", "Si 3.911 3.859 42.525", "Si 1.992 5.721 42.592", "Co 0.029 1.933 43.835", "Co 3.863 1.636 38.708", "Si 5.801 1.812 39.984", "Si 3.889 3.515 39.976", "Co 1.955 7.675 41.391", "Si 3.904 -0.035 42.619", "Si 1.969 1.963 42.567", "Co 0.044 5.728 43.857", "Si 1.674 5.823 40.000", "Si 0.056 7.726 40.111", "Co 5.810 3.870 41.099", "Si 0.037 3.830 42.509", "Si 5.814 5.692 42.568", "Co 3.903 1.937 43.832", "Co 0.023 1.812 38.746", "Si 1.945 1.866 40.027", "Si 0.066 3.689 39.944", "Co 5.808 7.576 41.281", "Si 0.002 -0.017 42.617", "Si 5.816 1.905 42.525", "Co 3.905 5.737 43.882", "Si 1.963 1.922 45.155", "Si 0.037 3.825 45.170", "Co 5.811 -0.004 46.464", "Si 1.966 5.762 45.166", "Si 0.034 -0.007 45.159", "Co 5.812 3.842 46.469", "Si 5.817 1.920 45.161", "Si 3.886 3.824 45.177", "Co 1.958 -0.004 46.458", "Si 5.827 5.764 45.164", "Si 3.887 0.000 45.168", "Co 1.961 3.840 46.469", "Si 0.033 0.007 47.766", "Si 5.803 1.921 47.775", "Co 3.876 5.784 49.073", "Si 5.799 5.790 50.372", "Si 3.867 0.011 50.374", "Co 1.940 3.868 51.663", "Si 3.865 3.868 52.956", "Si 1.940 5.793 52.956", "Si 0.035 3.852 47.768", "Si 5.802 5.769 47.773", "Co 3.876 1.931 49.074", "Si 5.799 1.940 50.370", "Si 3.868 3.857 50.374", "Co 1.940 0.018 51.663", "Si 3.865 0.019 52.956", "Si 1.940 1.943 52.956", "Si 3.882 0.006 47.767", "Si 1.952 1.919 47.775", "Co 0.027 5.782 49.072", "Si 1.950 5.790 50.372", "Si 0.018 0.009 50.375", "Co 5.789 3.868 51.663", "Si 0.015 3.868 52.956", "Si 5.790 5.793 52.956", "Si 3.886 3.854 47.770", "Si 1.955 5.768 47.772", "Co 0.027 1.929 49.075", "Si 1.951 1.939 50.369", "Si 0.018 3.855 50.376", "Co 5.789 0.018 51.663", "Si 0.015 0.019 52.956", "Si 5.790 1.943 52.956"]}, "notes_on_the_results": {"warnings": ["At the interface r²SCAN puts N 1.04 eV lower as an interstitial, so the main values aren't those of its lowest site.", "Inside Si, r²SCAN puts N 0.14 eV lower as an interstitial, so the main value from there isn't counted from its lowest site.", "Inside CoSi₂, r²SCAN puts N 2.62 eV lower in place of Co, so the main value from there isn't counted from its lowest site.", "In r²SCAN the segregation energy from CoSi₂ changes by +0.33 eV at the lower density, so the main value isn't a lone dopant's."]}, "run_times": ["r²SCAN relaxation in our DFT code, 56 runs (170 to 340 atoms): 116 to 844 s each on 16 vCPUs (AMD EPYC).", "search of the dopant's sites with the learned potential PET-MAD (170 atoms): 729 s on 16 vCPUs (AMD EPYC).", "r²SCAN single point in our DFT code, 38 runs (2 to 340 atoms): 3 to 734 s each on 16 vCPUs (AMD EPYC).", "run in our DFT code that needed a larger machine (170 atoms): 808 s on 32 vCPUs (AMD EPYC).", "r²SCAN single point in our DFT code (170 atoms): 823 s on 60 vCPUs (Intel Xeon).", "HSE06 single point in our DFT code, 12 runs (170 to 171 atoms): 301 to 626 s each on 32 vCPUs (AMD EPYC).", "HSE06 single point in our DFT code (2 atoms): 7 s on 16 vCPUs (AMD EPYC).", "r²SCAN band edges of a bulk crystal in our DFT code, 2 runs (2 atoms): 5 s each on 16 vCPUs (AMD EPYC).", "HSE06 band edges of a bulk crystal in our DFT code (2 atoms): 7 s on 16 vCPUs (AMD EPYC)."]}